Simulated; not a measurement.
{"formula": "AgInCr4Se8", "space_group": "F-43m", "property": "electronic permittivity and Born charges", "method": {"name": "HSE06 perturbation theory, with the ions held, on the structure from r²SCAN, in its magnetic order", "program": "dft", "known_error": "In our tests of HSE06 on 15 magnetic insulators, beside four in which it gave no value or didn't finish, the electronic permittivity was typically 6% from the measured one, and no crystal's mean error was much over 10%, except in two compounds of Eu, whose values were 20 and 51% too high."}, "notes": ["The indices and the reflectance, at normal incidence, hold well below the gap and above the vibrations, and the polarisability is by Clausius and Mossotti's relation.", "Tensors have x along a and y in the plane of a and b, and a Born tensor is that of the atom at its site's listed position, with a row for each direction of the field. An element's sites are numbered in the structure's order.", "The structure's stability wasn't tested in HSE06.", "The remaining notes are on the crystal's structure and ground state.", "r²SCAN can choose the wrong magnetic order, or give one to a crystal that really has none."], "caution": "Some of these results are doubtful; see the notes after them.", "structure": {"cell": {"a": 10.78}, "sites": [["Ag", "4a", 0, 0, 0], ["In", "4c", 0.25, 0.25, 0.25], ["Cr", "16e", 0.6292, 0.6292, 0.6292], ["Se", "16e", 0.389, 0.389, 0.389], ["Se", "16e", 0.8613, 0.8613, 0.8613]], "relaxed_in": "r²SCAN", "starting_structure": "a calculated one from the Materials Project"}, "values": {"electronic_permittivity": 9.52, "refractive_index": 3.09, "principal_refractive_indices": [3.086, 3.086, 3.086], "birefringence": 0.0, "reflectance_below_the_gap": 0.261, "electronic_polarisability_Å3_per_formula_unit": 55.3, "electronic_permittivity_tensor": [[9.52, 0, 0], [0, 9.52, 0], [0, 0, 9.52]], "born_charges_e": [{"site": "Ag", "mean": 0.95}, {"site": "In", "mean": 3.09}, {"site": "Cr", "mean": 1.97, "tensor": [[1.97, 0.71, 0.71], [0.71, 1.97, 0.71], [0.71, 0.71, 1.97]]}, {"site": "Se1", "mean": -1.87, "tensor": [[-1.87, -0.16, -0.16], [-0.16, -1.87, -0.16], [-0.16, -0.16, -1.87]]}, {"site": "Se2", "mean": -1.11, "tensor": [[-1.11, 0.14, 0.14], [0.14, -1.11, 0.14], [0.14, 0.14, -1.11]]}]}, "ground_state": {"method": "r²SCAN", "program": "dft", "energy_above_hull_meV_per_atom": 0, "magnetic_order": "ferromagnetic"}, "notes_on_the_results": {"notes": ["The DFT code puts the error of ε∞ from its k-points at 0.39, or 4.1% of its mean, which is within the 5% that we allow.", "Where the gap without exact exchange is narrow or closed, as it is here, HSE06's electronic permittivity can be far off.", "The remaining notes are on the crystal's structure and ground state.", "The gap depends on the magnetic order: on the k-points of the final runs in r²SCAN, an order with opposed spins at +6.9 meV per Cr has a gap about 0.5 eV wider than the given order's.", "Without a U, the gap in r²SCAN of a compound with moments on an open d shell can be several times too narrow."]}, "run_times": {"this_property": ["HSE06 single point (14 atoms, 3×3×3 k-mesh, spin-polarised): 64 s on 16 vCPUs (AMD EPYC).", "HSE06 DFPT permittivity and Born charges with their ground state (14 atoms, 3×3×3 k-mesh, 6×6×6 k-mesh for the field's response in a reduced basis, 2×2×2 k-mesh for the exact exchange in that response, spin-polarised): 25 min on 32 vCPUs (AMD EPYC).", "Together these used 14 vCPU-hours."]}}